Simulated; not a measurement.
{"formula": "DyNiB4", "space_group": "I4/mmm", "property": "shifts of the vibrations at Γ with pressure", "method": {"name": "harmonic modes at Γ, from force constants by perturbation theory in r²SCAN, in cells with 2% less and more volume, with the shape and atoms relaxed", "program": "Our DFT code, with our own scripts for the modes and their slopes", "known_error": "In our only test on a metal, Sb, the slope was nearly twice the measured one, while in 14 insulators without moments, half of 62 measured slopes, all under 10 cm⁻¹ per GPa, were met within 0.4."}, "notes": ["A Grüneisen parameter is −d ln ν/d ln V, and a slope is that times the frequency over the bulk modulus, both at zero pressure and 0 K.", "In our tests, two codes' Grüneisen parameters differed by up to 0.15 for lines above 170 cm⁻¹, and mostly by up to 0.4 for those from 90 to 150, and none under 90 was compared. For a line near 90 cm⁻¹ that pressure softens fast, they were −5.9 and −4.4.", "In our tests on 20 non-magnetic metals in r²SCAN, 1.5 times the k-points along each axis changed the highest line's Grüneisen parameter by 3% or less in 18, and by 10 and 14% in the other two.", "The k-points can move a metal's low modes far: in our tests a denser mesh raised one by half in one metal, and made a large imaginary one real in another.", "Our tests of these vibrations against measurement had no crystal with a partly filled 4f shell in the core.", "The remaining notes are on the crystal's structure and ground state.", "Dy is calculated as trivalent, with its 4f electrons held in the core, so their moment and levels are left out. Its PAW file is pslibrary's, regenerated with an added f projector that was set by agreement with VASP."], "caution": "Some of these results are doubtful; see the notes after them.", "values": {"highest_mode_slope_cm-1_per_GPa": 7.6, "highest_mode_gruneisen_parameter": 1.32, "least_gruneisen_parameter_of_modes_from_50_cm-1": 0.38, "modes": [{"frequency_cm-1": 110, "symmetry": "Eg", "allowed_in": "Raman", "gruneisen_parameter": 2.3, "slope_cm-1_per_GPa": 1.3, "kinetic_energy_and_motion": "Dy 99%"}, {"frequency_cm-1": 113, "symmetry": "B1g", "allowed_in": "Raman", "gruneisen_parameter": 1.9, "slope_cm-1_per_GPa": 1.1, "kinetic_energy_and_motion": "Dy 97%"}, {"frequency_cm-1": 116, "symmetry": "A2u", "allowed_in": "infrared", "gruneisen_parameter": 2.0, "slope_cm-1_per_GPa": 1.2, "kinetic_energy_and_motion": "Dy 97%"}, {"frequency_cm-1": 126, "symmetry": "Eu", "allowed_in": "infrared", "gruneisen_parameter": 1.9, "slope_cm-1_per_GPa": 1.2, "kinetic_energy_and_motion": "Dy 97%"}, {"frequency_cm-1": 126, "symmetry": "Eg", "allowed_in": "Raman", "gruneisen_parameter": 1.9, "slope_cm-1_per_GPa": 1.2, "kinetic_energy_and_motion": "Dy 96%"}, {"frequency_cm-1": 126, "symmetry": "A1g", "allowed_in": "Raman", "gruneisen_parameter": 1.9, "slope_cm-1_per_GPa": 1.2, "kinetic_energy_and_motion": "Dy 100%"}, {"frequency_cm-1": 163, "symmetry": "A2u", "allowed_in": "infrared", "gruneisen_parameter": 1.6, "slope_cm-1_per_GPa": 1.3, "kinetic_energy_and_motion": "Ni 55%, Dy 36%"}, {"frequency_cm-1": 165, "symmetry": "Eu", "allowed_in": "infrared", "gruneisen_parameter": 2.1, "slope_cm-1_per_GPa": 1.7, "kinetic_energy_and_motion": "Ni 48%, Dy 39%"}, {"frequency_cm-1": 172, "symmetry": "B1g", "allowed_in": "Raman", "gruneisen_parameter": 0.38, "slope_cm-1_per_GPa": 0.3, "kinetic_energy_and_motion": "Ni 87%"}, {"frequency_cm-1": 185, "symmetry": "B2u", "allowed_in": "neither Raman nor infrared", "gruneisen_parameter": 1.11, "slope_cm-1_per_GPa": 1.0, "kinetic_energy_and_motion": "Ni 97%"}, {"frequency_cm-1": 199, "symmetry": "Eg", "allowed_in": "Raman", "gruneisen_parameter": 1.79, "slope_cm-1_per_GPa": 1.8, "kinetic_energy_and_motion": "Ni 95%"}, {"frequency_cm-1": 254, "symmetry": "A2g", "allowed_in": "neither Raman nor infrared", "gruneisen_parameter": 1.4, "slope_cm-1_per_GPa": 1.8, "kinetic_energy_and_motion": "Ni 88%"}, {"frequency_cm-1": 264, "symmetry": "B2g", "allowed_in": "Raman", "gruneisen_parameter": 1.67, "slope_cm-1_per_GPa": 2.2, "kinetic_energy_and_motion": "Ni 77%, B 23%"}, {"frequency_cm-1": 273, "symmetry": "A1g", "allowed_in": "Raman", "gruneisen_parameter": 1.85, "slope_cm-1_per_GPa": 2.5, "kinetic_energy_and_motion": "Ni 97%"}, {"frequency_cm-1": 283, "symmetry": "A2u", "allowed_in": "infrared", "gruneisen_parameter": 1.35, "slope_cm-1_per_GPa": 1.9, "kinetic_energy_and_motion": "B 83%"}, {"frequency_cm-1": 295, "symmetry": "Eu", "allowed_in": "infrared", "gruneisen_parameter": 1.46, "slope_cm-1_per_GPa": 2.2, "kinetic_energy_and_motion": "Ni 87%"}, {"frequency_cm-1": 330, "symmetry": "B2u", "allowed_in": "neither Raman nor infrared", "gruneisen_parameter": 1.19, "slope_cm-1_per_GPa": 2.0, "kinetic_energy_and_motion": "B 97%"}, {"frequency_cm-1": 344, "symmetry": "B1u", "allowed_in": "neither Raman nor infrared", "gruneisen_parameter": 1.63, "slope_cm-1_per_GPa": 2.8, "kinetic_energy_and_motion": "B 100%"}, {"frequency_cm-1": 396, "symmetry": "A2u", "allowed_in": "infrared", "gruneisen_parameter": 1.88, "slope_cm-1_per_GPa": 3.8, "kinetic_energy_and_motion": "B 91%"}, {"frequency_cm-1": 400, "symmetry": "Eu", "allowed_in": "infrared", "gruneisen_parameter": 1.92, "slope_cm-1_per_GPa": 3.9, "kinetic_energy_and_motion": "B 67%, Ni 32%"}, {"frequency_cm-1": 405, "symmetry": "B1g", "allowed_in": "Raman", "gruneisen_parameter": 1.58, "slope_cm-1_per_GPa": 3.2, "kinetic_energy_and_motion": "B 89%"}, {"frequency_cm-1": 408, "symmetry": "A2g", "allowed_in": "neither Raman nor infrared", "gruneisen_parameter": 0.95, "slope_cm-1_per_GPa": 1.9, "kinetic_energy_and_motion": "B 90%"}, {"frequency_cm-1": 434, "symmetry": "Eu", "allowed_in": "infrared", "gruneisen_parameter": 1.32, "slope_cm-1_per_GPa": 2.9, "kinetic_energy_and_motion": "B 98%"}, {"frequency_cm-1": 436, "symmetry": "A1u", "allowed_in": "neither Raman nor infrared", "gruneisen_parameter": 0.89, "slope_cm-1_per_GPa": 2.0, "kinetic_energy_and_motion": "B 100%"}, {"frequency_cm-1": 443, "symmetry": "B1u", "allowed_in": "neither Raman nor infrared", "gruneisen_parameter": 0.91, "slope_cm-1_per_GPa": 2.0, "kinetic_energy_and_motion": "B 100%"}, {"frequency_cm-1": 482, "symmetry": "Eu", "allowed_in": "infrared", "gruneisen_parameter": 1.23, "slope_cm-1_per_GPa": 3.0, "kinetic_energy_and_motion": "B 95%"}, {"frequency_cm-1": 483, "symmetry": "Eg", "allowed_in": "Raman", "gruneisen_parameter": 0.58, "slope_cm-1_per_GPa": 1.4, "kinetic_energy_and_motion": "B 100%"}, {"frequency_cm-1": 492, "symmetry": "B2g", "allowed_in": "Raman", "gruneisen_parameter": 1.39, "slope_cm-1_per_GPa": 3.4, "kinetic_energy_and_motion": "B 80%, Ni 20%"}, {"frequency_cm-1": 557, "symmetry": "Eg", "allowed_in": "Raman", "gruneisen_parameter": 0.79, "slope_cm-1_per_GPa": 2.2, "kinetic_energy_and_motion": "B 100%"}, {"frequency_cm-1": 576, "symmetry": "B1g", "allowed_in": "Raman", "gruneisen_parameter": 0.96, "slope_cm-1_per_GPa": 2.8, "kinetic_energy_and_motion": "B 100%"}, {"frequency_cm-1": 578, "symmetry": "B2g", "allowed_in": "Raman", "gruneisen_parameter": 1.08, "slope_cm-1_per_GPa": 3.1, "kinetic_energy_and_motion": "B 97%"}, {"frequency_cm-1": 580, "symmetry": "A1g", "allowed_in": "Raman", "gruneisen_parameter": 1.03, "slope_cm-1_per_GPa": 3.0, "kinetic_energy_and_motion": "B 100%"}, {"frequency_cm-1": 586, "symmetry": "A2g", "allowed_in": "neither Raman nor infrared", "gruneisen_parameter": 0.67, "slope_cm-1_per_GPa": 2.0, "kinetic_energy_and_motion": "B 99%"}, {"frequency_cm-1": 597, "symmetry": "Eu", "allowed_in": "infrared", "gruneisen_parameter": 0.97, "slope_cm-1_per_GPa": 2.9, "kinetic_energy_and_motion": "B 99%"}, {"frequency_cm-1": 612, "symmetry": "A1g", "allowed_in": "Raman", "gruneisen_parameter": 1.45, "slope_cm-1_per_GPa": 4.5, "kinetic_energy_and_motion": "B 98%"}, {"frequency_cm-1": 614, "symmetry": "Eg", "allowed_in": "Raman", "gruneisen_parameter": 1.23, "slope_cm-1_per_GPa": 3.8, "kinetic_energy_and_motion": "B 100%"}, {"frequency_cm-1": 642, "symmetry": "A1u", "allowed_in": "neither Raman nor infrared", "gruneisen_parameter": 1.07, "slope_cm-1_per_GPa": 3.5, "kinetic_energy_and_motion": "B 100%; stretches B–B"}, {"frequency_cm-1": 655, "symmetry": "Eg", "allowed_in": "Raman", "gruneisen_parameter": 1.1, "slope_cm-1_per_GPa": 3.6, "kinetic_energy_and_motion": "B 100%; stretches B–B"}, {"frequency_cm-1": 666, "symmetry": "B2u", "allowed_in": "neither Raman nor infrared", "gruneisen_parameter": 1.33, "slope_cm-1_per_GPa": 4.5, "kinetic_energy_and_motion": "B 100%; stretches B–B"}, {"frequency_cm-1": 681, "symmetry": "Eu", "allowed_in": "infrared", "gruneisen_parameter": 1.02, "slope_cm-1_per_GPa": 3.5, "kinetic_energy_and_motion": "B 99%; stretches B–B"}, {"frequency_cm-1": 766, "symmetry": "A2g", "allowed_in": "neither Raman nor infrared", "gruneisen_parameter": 0.94, "slope_cm-1_per_GPa": 3.6, "kinetic_energy_and_motion": "B 99%; stretches B–B"}, {"frequency_cm-1": 788, "symmetry": "B2g", "allowed_in": "Raman", "gruneisen_parameter": 1.19, "slope_cm-1_per_GPa": 4.7, "kinetic_energy_and_motion": "B 100%; stretches B–B"}, {"frequency_cm-1": 810, "symmetry": "Eu", "allowed_in": "infrared", "gruneisen_parameter": 1.11, "slope_cm-1_per_GPa": 4.5, "kinetic_energy_and_motion": "B 100%; stretches B–B"}, {"frequency_cm-1": 857, "symmetry": "A2u", "allowed_in": "infrared", "gruneisen_parameter": 1.0, "slope_cm-1_per_GPa": 4.3, "kinetic_energy_and_motion": "B 100%; stretches B–B"}, {"frequency_cm-1": 858, "symmetry": "B1u", "allowed_in": "neither Raman nor infrared", "gruneisen_parameter": 0.88, "slope_cm-1_per_GPa": 3.8, "kinetic_energy_and_motion": "B 100%; stretches B–B"}, {"frequency_cm-1": 929, "symmetry": "A1g", "allowed_in": "Raman", "gruneisen_parameter": 1.35, "slope_cm-1_per_GPa": 6.3, "kinetic_energy_and_motion": "B 100%; stretches B–B"}, {"frequency_cm-1": 985, "symmetry": "Eg", "allowed_in": "Raman", "gruneisen_parameter": 1.21, "slope_cm-1_per_GPa": 6.0, "kinetic_energy_and_motion": "B 100%; stretches B–B"}, {"frequency_cm-1": 986, "symmetry": "B1g", "allowed_in": "Raman", "gruneisen_parameter": 1.54, "slope_cm-1_per_GPa": 7.7, "kinetic_energy_and_motion": "B 100%; stretches B–B"}, {"frequency_cm-1": 1025, "symmetry": "B2g", "allowed_in": "Raman", "gruneisen_parameter": 1.12, "slope_cm-1_per_GPa": 5.8, "kinetic_energy_and_motion": "B 100%; stretches B–B"}, {"frequency_cm-1": 1054, "symmetry": "Eu", "allowed_in": "infrared", "gruneisen_parameter": 1.41, "slope_cm-1_per_GPa": 7.5, "kinetic_energy_and_motion": "B 100%; stretches B–B"}, {"frequency_cm-1": 1141, "symmetry": "A1g", "allowed_in": "Raman", "gruneisen_parameter": 1.32, "slope_cm-1_per_GPa": 7.6, "kinetic_energy_and_motion": "B 100%; stretches B–B"}], "bulk_modulus_GPa": 198, "percent_change_of_axes_for_1_percent_of_volume": {"a": 0.35, "c": 0.31}}, "structure": {"cell": {"a": 7.5, "c": 8.493}, "sites": [["Dy", "4d", 0, 0.5, 0.25], ["Dy", "4e", 0, 0, 0.296], ["Ni", "8i", 0.2275, 0, 0], ["B", "16l", 0.2237, 0.3882, 0], ["B", "16m", 0.2329, 0.2329, 0.1525]], "relaxed_in": "r²SCAN", "starting_structure": "a calculated one from the Materials Project"}, "ground_state": {"method": "r²SCAN", "program": "our DFT code", "energy_above_hull_meV_per_atom": 0, "magnetic_order_without_4f_moments": "none"}, "notes_on_the_results": {"notes": ["If it's really a metal, free electrons largely hide the infrared lines.", "A separate calculation of its harmonic spectrum, by frozen waves, found no imaginary mode at its own wavevectors."]}, "run_times": {"this_property": ["Our DFT code, r²SCAN relaxation in a fixed cell, 5 runs (24 atoms, 384 k-points): from 20 s to 39 s (both of those: 3 steps) on 16 vCPUs (Intel Xeon), summing to 2.4 min.", "Our DFT code, r²SCAN DFPT Γ-point phonons with their ground state, 3 runs (24 atoms, 384 k-points): 70 to 71 min each on 16 vCPUs (Intel Xeon), summing to 3.5 h.", "Together these used 57 vCPU-hours."]}}